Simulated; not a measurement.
{"material": "amorphous SiO₂/largely crystalline HfO₂ with an oxide layer of 75% Tb and 25% P", "family": "dipole layers between amorphous silica and largely crystalline hafnia", "design": {"dopant": "Tb", "codopant": "P", "share": 25}, "added_cations_1e14_per_cm2": {"P": 1.81, "Tb": 5.44}, "method": "Learned potentials made this structure. NEP89 quenched the two films, and PET-MAD relaxed them, and then, with every mass set to 25 u, melted the middle of the stack at 5000 K, held it at 3200 K for 4.5 ps, cooled it to 1400 K in 9 ps and then to 100 K, and relaxed it. r²SCAN in our DFT code at 500 eV (PAW, Γ point, dipole correction) then relaxed it for up to 12 steps, towards 0.12 eV/Å. Atoms tagged 0 stayed where the potentials put them, and those tagged 2 moved as one body. The undoped stacks' and crystalline oxides' values were calculated beforehand in our DFT code, with the same PAW files. A threshold shift is the vacuum step of a blank, which is the same stack with a layer of HfO₂, less this stack's. The learned potential is poor for open 4f shells, so it melted Y in place of Tb, and only the DFT relaxation tells the two apart. There Tb is trivalent, with its 4f electrons held in the core, so their levels are left out of the gap. In trials with P alone, no chain of bonds joined the silica to the hafnia in 3 of 16 cells. The shift of such a cell is that of two separate faces with the oxide between them, and not of a bonded gate stack.", "check_against_measurements": {"summary": "This method missed its check against measured shifts twice. At first, against the stack with no layer, only three of La, Al, Y, Mg and Sc had the right sign, where four were asked. The blank was brought in after that, and Ti, Ta, Sr and three lanthanides were tried, the last with Y standing in for them in the melt. Differences between layers were then 0.32 V off (root mean square), where 0.25 was allowed and predicting no change gives 0.44. Against the blank, ten of the 11 shifts were too negative, and two of the three measured as positive weren't reproduced. The most negative shift was about twice the largest reported for it, and for the four new elements with negative measured shifts, differences were no better than predicting none. So the check supports a large change's direction, and not its size. Most measured doses are unknown, and two values are inferred from abstracts. The other elements, and the gap, thickness and energy, are unchecked.", "properties": {"threshold shift": {"bar": "missed, with differences between layers 0.32 V off, where 0.25 was allowed and predicting no change gives 0.44, and two of three measured positive shifts not reproduced", "least_change_taken_as_resolved": "0.75 V"}}}, "limits": "There is no silicon channel, gate metal or fixed charge, and the layer was put at the interface by hand. The potentials have no explicit long-range electrostatics. PET-MAD's energies favour large dipoles more than r²SCAN's do, so it probably exaggerates differences between layers. The slab's free faces can set its gap. The melt's height is fixed by an assumed volume for each oxide, which the added thickness mostly repeats.", "caution": "Some of these results are doubtful; see the notes after them.", "zero_of_the_shifts": "The blank only adds HfO₂ to HfO₂, which should shift nothing, yet its vacuum step lies 0.26 ± 0.05 V from that of the stack with no layer, for an unknown cause. So the zero of these shifts is unsure by about that much, and those from the blank were mostly more negative than the measured ones.", "cells": 126, "threshold_shift_V": {"mean": -0.314, "standard_error": 0.079}, "added_thickness_angstrom": {"mean": 2.871, "standard_error": 0.024}, "slab_gap_r2SCAN_plus_HSE06_opening_eV": {"mean": 4.986, "standard_error": 0.047}, "energy_per_cation_from_crystalline_oxide_eV": {"mean": -0.398, "standard_error": 0.034}, "single_cells_shifts_V": [-0.63, 0.34, -0.29, -1.03, -0.77, 0.6, 0.09, -1.11, -1.47, -0.57, -2.02, 0.32, -1.29, 1.48, 0.83, 0.69, 0.38, -0.91, -0.68, -0.53, 0.29, 0.2, 0.34, 0.89, -0.05, -1.17, 0.32, -0.29, -0.14, 0.47, -1.7, -1.76, 0.18, 0.49, -1.19, -1.32, 0.31, 0.13, -0.24, -0.61, 1.19, -0.08, -0.11, -0.2, 0.74, 0.83, -1.11, -0.42, -0.01, 0.24, 1.16, 0.49, 0.63, 0.2, -0.31, -1.8, -0.29, 0.37, -0.59, -1.7, -0.55, -0.02, -0.24, -0.64, 0.84, 0.1, -0.57, 0.61, -2.61, -1.53, 1.03, 0.13, -0.69, 0.57, 0.51, -0.0, -2.12, -0.63, -1.21, -0.68, -1.39, -1.13, -0.14, -1.8, -1.14, -0.06, -0.57, -0.46, 0.51, -0.52, 0.54, 1.17, 0.02, -1.44, 0.26, -1.67, -1.26, -2.22, -1.48, 0.56, 1.23, -0.78, 0.73, -0.55, 0.13, -0.27, 0.4, -0.78, 0.36, -2.17, 0.47, -1.64, 0.6, -0.77, 1.01, 1.06, -1.93, -0.74, -0.42, -0.85, 0.17, -0.49, -0.84, 0.04, -0.32, -1.19], "report": "Means over 126 cells, each ± its standard error. Learned potentials melted, quenched and relaxed them, and r²SCAN relaxed their middles further.\nLeft out: 2 because the gap was under 0.2 eV.\nThreshold shift from the blank: −0.31 ± 0.08 V. Single cells scatter by 0.88 V, with quartiles of −0.85, −0.26 and +0.36 V.\nThat is a dipole of −0.12 ± 0.03 D for each added cation, counted positive where the hafnia's side is positive.\nFrom the stack with no layer, the shift would be −0.05 ± 0.08 V. The check against measurements didn't settle which zero is better.\nFormal ionic charges on the same atoms, with no electronic screening, would give −0.12 ± 0.31 V from the blank.\nIn 4 of the cells, HSE06 at fixed atoms moves the shift by −0.01 ± 0.02 V. That isn't included.\nNo measured shift was compared for P.\nNo measured shift was compared for Tb.\nP: effective coordination number 3.9, with P–O bonds of 1.54 Å. Of its oxygens, 14% also bind Si and 43% Hf. Its depths have a standard deviation of 1.5 Å.\nTb: effective coordination number 5.2, with Tb–O bonds of 2.27 Å. Of its oxygens, 36% also bind Si and 56% Hf. Its depths have a standard deviation of 1.9 Å.\nAgainst the stack with no layer, Si–O–Si bridges change by −1.0 ± 0.2 a cell, and oxygens on just one Si by +2.1 ± 0.3. Against the blank, whose HfO₂ itself opens about two bridges, they change by +1.0 ± 0.2 and −2.0 ± 0.3.\nThickness added to the stack with no layer: +2.87 ± 0.02 Å. The melt was held 3.00 Å taller, by an assumed 41.3 Å³ for each added cation with its oxygen, so this thickness mostly repeats an input.\nGap of the whole slab: 4.99 ± 0.05 eV, against 5.09 in the blank. It is r²SCAN's mean of 3.95 eV, plus the 1.03 eV that HSE06 adds in 4 of the cells.\nIn r²SCAN the highest filled state lies 95% on O, with 28% in the two unmelted outer layers. In r²SCAN the lowest empty state lies 46% on O, 46% on Hf, with 64% in the two unmelted outer layers. A state's shares are as our DFT code divides it among the atoms, and another division would give other shares.\nEnergy to take in a cation from P₂O₅ (space group 62, relaxed in r²SCAN in VASP) and Tb₂O₃ (space group 206, relaxed in r²SCAN in VASP): −0.40 ± 0.03 eV. It includes what the fast quench leaves in the glass.\nThe learned potential is poor for open 4f shells, so it melted Y in place of Tb, and only the DFT relaxation tells the two apart. There Tb is trivalent, with its 4f electrons held in the core, so their levels are left out of the gap.\nIn trials with P alone, no chain of bonds joined the silica to the hafnia in 3 of 16 cells. The shift of such a cell is that of two separate faces with the oxide between them, and not of a bonded gate stack.\nr²SCAN's root mean square force on the melted atoms was 0.22 eV/Å before it relaxed them. The largest force left in a cell has a median of 0.11 eV/Å, and is at most 2.05.", "notes_on_the_results": {"known_limit": "Where our DFT code holds a lanthanide's 4f shell in the core, it uses pslibrary's PAW files with an added f projector. That projector was set by agreement with VASP, so a repeat in VASP isn't wholly independent. "}, "run_times": ["melt and quench of 2 cells with the learned potential PET-MAD, 64 runs (166 atoms): 2,420 to 5,360 s each on 4 vCPUs (AMD EPYC, Intel Xeon).", "r²SCAN relaxation in our DFT code, 128 runs (166 atoms): 146 to 1,028 s each on 16 vCPUs (AMD EPYC, Intel Xeon).", "HSE06 single point in our DFT code, 4 runs (166 atoms): 544 to 955 s each on 16 vCPUs (AMD EPYC, Intel Xeon)."]}